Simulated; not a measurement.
{"formula": "MnAlGe", "space_group": "P4/nmm", "property": "barrier to an atom's migration", "of": {"atom": "Al", "mechanism": "interstitial", "path": "the easiest"}, "method": {"name": "r²SCAN in a supercell, on paths from nudged elastic bands in the learned potential PET-OMat", "program": "The DFT code, with UPET 0.3.1 and ASE 3.30 for the paths"}, "notes": ["The barrier is the least energy, above the lowest form of one isolated interstitial, at which the hops that were found join into an endless path. The energy to make the interstitial, its binding to other defects, and zero-point motion are left out.", "The supercell has 48 atoms and repeats every 9.8 Å, with the crystal's lattice held. The interstitial is neutral, since the crystal is a metal.", "The potential's own figures, the hops' lengths and the size corrections come from structures that the learned potential PET-OMat relaxed and DFT didn't. The potential was trained on PBE.", "Each energy has its own size correction, for the strain between the defect and its periodic copies, which the potential finds in a cell of 288 atoms.", "PET-OMat takes no spins as input, and learned mostly from parallel ones.", "The search follows a limited number of forms and hops, and can miss a lower path.", "Fixed settings of the search for hops, unless a run says otherwise: BFGS relaxes the defect's forms to 0.015 eV/Å or for 150 steps, whichever comes first. Each hop is first relaxed halfway along, in up to 5 of the roomiest ways past the atoms in between. Only hops that may bear on a barrier, and a few more, get a band, by one of those ways. Another way gets one only if its middle lies below that band's top, so a lower way can be missed. A band starts with 5 to 9 images between its ends, and has springs of 1 eV/Å² and the improved tangent. FIRE moves it to 0.3 eV/Å or for 25 steps, and then, with its top image climbing and looser limits for the others, to 0.04 eV/Å or for 80 steps. A band that passes a resting place is split there. A top image that hasn't settled is then moved on its own, by BFGS. A hop is given up if its ends relax to other places, if over 0.12 eV/Å is left on its top image, or if an atom jumps over 2.2 Å between images. In a larger cell BFGS relaxes each form and saddle to 0.01 eV/Å or for 110 steps, with a saddle kept from moving along its band. Any band still running 120 minutes into the search is stopped, and so is any relaxation at 180 minutes.", "Fixed settings of DFT's correction of a hop: it takes up to 10 quasi-Newton steps, which start from the potential's force constants and move no atom over 0.2 Å. They end once the next is predicted to change the energy by under 0.02 eV, or 0.06 after the last that is allowed, and that change is added. A saddle whose first forces reach 0.15 eV/Å (rms) is also tested by a step off it, if any step is left.", "The remaining notes are on the crystal's structure and ground state.", "r²SCAN can give a metal moments that are too large, or that the real one lacks, and can choose the wrong order."], "structure": {"origin_choice": 2, "cell": {"a": 3.859, "c": 5.981}, "sites": [["Mn", "2a", 0.75, 0.25, 0], ["Al", "2c", 0.25, 0.25, 0.2997], ["Ge", "2c", 0.25, 0.25, 0.7182]], "relaxed_in": "r²SCAN", "starting_structure": "a measured one from the Crystallography Open Database"}, "values": {"barrier_eV": 0.89, "path_crosses_the_crystal": "in the ab plane", "hops_calculated_in_DFT": [{"between": "two like interstitial sites", "atoms_move_by_Å": [2.27, 2.27], "saddle_above_the_lowest_form_eV": 0.89}], "neighbours_of_the_atom_that_moves_farthest": {"at_the_limiting_saddle": "3 Ge at 2.36 to 2.44 Å, 1 Mn at 2.47 Å and 4 Al at 2.49 to 2.80 Å", "nearest_other_atom_there": "Mn at 3.19 Å", "nearest_Ge_there_had_they_not_moved": "2.15 to 2.31 Å", "nearest_Ge_when_it_is_on_its_lattice_site": "5 at 2.50 to 2.73 Å"}, "size_correction_in_the_barrier_eV": -0.02, "by_the_learned_potential_alone": {"barrier_eV": 0.97, "energies_along_the_limiting_hop_without_size_correction_eV": [0.0, 0.3, 0.76, 0.98, 0.79, 0.31, 0.0], "limiting_hop_bows_by_Å": 0.0}}, "ground_state": {"method": "r²SCAN", "program": "dft", "energy_above_hull_meV_per_atom": 20, "magnetic_order": "ferromagnetic"}, "notes_on_the_results": {"notes": ["As the potential relaxes it, without DFT, the interstitial is at (0.25, 0.75, 0.50), with 4 Ge at 2.47 Å and 4 Al at 2.52 Å.", "The supercell's net moment is 40.6 μB with the interstitial at rest, and 40.7 at the saddle. Each was started from one pattern of spins, and other states of the spins or orbitals, which weren't searched, could shift the barrier.", "On the potential's interstitial and saddle, r²SCAN found forces of 0.16 eV/Å (rms). Relaxing them in r²SCAN moved atoms by up to 0.07 Å. That took 1 step for the interstitial and 1 step for the saddle.", "Of 12 candidate hops, the potential has a finished band for 8. With no correction for the cell's size, it has the limiting hop's top at 0.98 eV. The lowest hops that this calculation left to the potential are one in which 2 atoms move together, by 2.27 and 2.27 Å, with its top at 2.09 eV; one in which 2 atoms move together, by 5.15 and 2.27 Å, at 2.28 eV; one in which 2 atoms move together, by 5.16 and 2.27 Å, at 2.32 eV. Those with no finished band include one in which 2 atoms move, by 5.91 and 5.16 Å, whose roughly relaxed middle lies at 1.47 eV.", "No barrier is given for all three directions, since the search in the learned potential failed to reach the saddle of a hop that may decide the barrier.", "In the supercell the potential has 0.98 eV for the saddle that limits its own easiest path, and on the same structures, with no atom moved, a second potential, MACE-MPA-0, has 0.77 eV."]}, "run_times": {"this_property": ["The learned potential PET-OMat, relaxations and nudged elastic bands for an interstitial's hops, then single points of the smaller cell in MACE-MPA-0 (49 atoms, at least 8 paths, minima and saddles relaxed again with 289 atoms): 28 min on 16 vCPUs (AMD EPYC).", "The learned potential PET-OMat, finite-difference Hessian to precondition DFT's steps, 2 runs (49 atoms): 40 to 43 s each on 4 vCPUs (AMD EPYC).", "r²SCAN single point, 5 runs (49 atoms, 72 k-points, spin-polarised): 59 s to 3.5 min each on 16 vCPUs (AMD EPYC), summing to 9.8 min.", "Together these used 10 vCPU-hours."]}}